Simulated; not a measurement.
{"formula": "Fe2AlO4", "space_group": "P4_122", "property": "refractive index and optical absorption", "method": {"name": "r²SCAN+U by independent particles, moved to HSE06's gap, without excitons, local fields, phonons or spin–orbit coupling", "program": "dft", "known_error": "We have no test on magnets, and in our tests on 54 other crystals with direct gaps over 1.2 eV, it missed the refractive index measured below the gap by 3% on average."}, "notes": ["In a magnet one shift for all transitions is crude, and those within an ion's own shell, which colour many such crystals, are missing.", "The onsets share the error of HSE06's gap. In our tests on 44 magnetic insulators of 3d metals, HSE06 missed the measured gap, mostly an edge of absorption, by 0.7 eV on average, and was usually too wide.", "The remaining notes are on the crystal's structure and ground state.", "In our tests on oxides, the gap in r²SCAN with a U missed measured ones by 0.5 eV on average, and was about as often too wide as too narrow.", "r²SCAN+U can choose the wrong magnetic order, or give one to a crystal that really has none."], "values": {"refractive_index_at_long_wavelengths": 2.04, "electronic_permittivity": 4.14, "refractive_index_at_589_nm": 2.12, "refractive_index_at_589_nm_by_polarisation": {"across c": 2.12, "along c": 2.13}, "birefringence_at_long_wavelengths": 0.012, "birefringence_at_589_nm": 0.013, "abbe_number": null, "onset_of_direct_absorption_at_1_per_μm_eV": 3.09, "onset_above_band_gap_eV": 1.79, "onset_of_direct_absorption_at_10_per_μm_eV": 3.44, "direct_absorption_at_589_nm_per_μm": 0, "efficiency_of_an_ideal_solar_cell_0.5_μm_thick_by_direct_absorption_percent": 1.3}, "structure": {"cell": {"a": 5.938, "c": 8.173}, "sites": [["Fe", "4a", 0, 0.2588, 0], ["Fe", "4c", 0.2499, 0.2499, 0.375], ["Al", "4b", 0.5, 0.2579, 0], ["O", "8d", 0.037, 0.2617, 0.7528], ["O", "8d", 0.2631, 0.4764, 0.983]], "relaxed_in": "r²SCAN+U (U = 2.5 eV on Fe)", "starting_structure": "a calculated one from the Open Quantum Materials Database"}, "ground_state": {"method": "r²SCAN+U", "program": "dft", "energy_above_hull_meV_per_atom": 12, "magnetic_order": "ferrimagnetic"}, "notes_on_the_results": {"notes": ["Every transition is moved up by 0.68 eV, which makes the least direct gap 2.80 eV, as in HSE06. The band gap in HSE06 is 1.30 eV, and without a phonon or the flip of a spin nothing is absorbed between the two.", "The transition across r²SCAN+U's least direct gap, at Γ, is forbidden or nearly so: its Kane energy 2|p|²/m is under 0.01 eV. The first transition at that point whose mean Kane energy is 1 eV or more lies 1.80 eV higher.", "The polarisations' onsets lie close together: their spread, from where one reaches 1 per μm to where all do, is 0.01 eV.", "Up to 10 eV, the mean ε₂, smoothed by 0.1 eV, has peaks of 2.0 at 3.9 eV, 3.5 at 4.9 eV and 3.1 at 6.2 eV.", "The mean index rises by 0.0835 from 656 to 486 nm, for an Abbe number of 13.5, which doesn't count, since with the flip of a spin the crystal could absorb some of that light across its band gap.", "Sunlight (AM1.5G) offers 35.9 mA/cm² above the band gap of 1.30 eV, of which a film 500 nm thick on a mirror, with no reflection at its front, absorbs 1.5 by direct transitions. With only the radiative loss of a perfect absorber with that gap, a film's efficiency would be 1.3%."]}, "run_times": {"this_property": ["HSE06 single point with band energies, 2 runs (28 atoms, 32 k-points, bands at 1 k-point, spin-polarised): 48 to 54 s each on 16 vCPUs (AMD EPYC).", "PBEsol+U single point, 2 runs (28 atoms, 8 k-points, spin-polarised): 12 to 13 s each on 4 vCPUs (Intel Xeon).", "PBEsol+U search for the lowest filling of the orbitals (28 atoms, 8 k-points, spin-polarised, light settings): 3.4 min on 4 vCPUs (Intel Xeon).", "r²SCAN+U single point with independent-particle optics (28 atoms, 150 k-points, 75-point k-mesh for the optics, 230 bands, k·p interpolation between the k-points, spin-polarised): 59 s on 16 vCPUs (AMD EPYC).", "r²SCAN+U single point with independent-particle optics (28 atoms, 150 k-points, 1 k-point for the optics, 77 empty bands, spin-polarised): 2.7 min on 16 vCPUs (Intel Xeon).", "Together these used 1.7 vCPU-hours."]}}